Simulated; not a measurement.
{"formula": "InAlTe3", "space_group": "Cc", "property": "point defect", "of": {"defect": "Mg on Al's site"}, "method": {"name": "HSE06 supercell at one k-point, with the atoms held where r²SCAN+rVV10 left them after a search in PBEsol, and corrected for its size", "program": "VASP 6.6.1, with our DFT code for the band gap and the permittivities, and pydefect 0.10.1 for the correction"}, "notes": ["Charges from +1 to −1 were calculated, in a supercell of 50 atoms whose images lie 11.8 Å apart. There, at one mean-value k-point, away from Γ, VASP relaxed eight defect structures with PBEsol, and then, with r²SCAN+rVV10, the best at each charge that the defect held. A relaxation stops, often at its first step in the second functional, once it is predicted to gain under 4 meV more in the first or 8 meV in the second, and that gain is counted. One that runs out of steps may have up to 50 meV left. The size correction (after Kumagai and Oba) uses a static permittivity of 10.4 to 13.3 by axis.", "Only the nearest neighbours are listed, so longer bonds may be left out.", "The remaining notes are on the crystal's structure and ground state.", "The gap in r²SCAN+rVV10 is typically 20 to 30% too narrow, by our tests.", "With spin–orbit coupling a gap in r²SCAN+rVV10 is usually too narrow, so it needn't be nearer the real one than the gap without."], "caution": "Some of these results are doubtful; see the notes after them.", "structure": {"cell": {"a": 7.405, "b": 13.027, "c": 7.349, "beta": 106.73}, "sites": [["In", "4a", 0, 0.2481, 0], ["Al", "4a", 0.0296, 0.4167, 0.5079], ["Te", "4a", 0.3629, 0.0712, 0.6335], ["Te", "4a", 0.3873, 0.4259, 0.6466], ["Te", "4a", 0.4001, 0.2603, 0.0996]], "relaxed_in": "r²SCAN+rVV10", "starting_structure": "a calculated one, made by putting other elements into a structure from the Materials Project or the Crystallography Open Database and relaxing it with the learned potential PET-OMat"}, "values": {"host_band_gap_eV": 1.6, "stable_charges": [0, -1], "transition_levels": [{"charges": "0/-1", "above_valence_band_eV": null, "below_conduction_band_eV": null}]}, "ground_state": {"method": "r²SCAN+rVV10", "program": "our DFT code", "energy_above_hull_meV_per_atom": 0, "magnetic_order": "none"}, "notes_on_the_results": {"notes": ["VASP then ran HSE06 on two of the defect's structures and on the perfect cell, with the atoms held. Those are the states that were stable in r²SCAN or might become so, and the hybrid hasn't tested any other charge. The valence-band top is the perfect cell's highest level, moved by r²SCAN's step from its k-point to the true top, and the gap of 1.6 eV is HSE06's by our DFT code. These values leave out spin–orbit coupling, which narrows the ground state's gap by 0.14 eV.", "A carrier is widely spread in the hybrid. In so small a cell its exchange with itself and the size correction then make its level too deep, so that isn't settled. In our tests such acceptors came out 0.15 to 0.35 eV deeper than measured.", "As the Fermi level rises through the gap, the defect's charge goes from 0 to −1. (0/−1) isn't settled, and came out 0.24 eV above the valence-band top and 1.37 eV below the conduction-band bottom. No positive state was found to be stable in the gap.", "Counting from the valence-band top, the study from r²SCAN+rVV10's energies, in the same gap, has (0/−1) at 0.07 eV.", "At a charge of −1, it has 4 Te at 2.70 to 2.82 Å, where Al had 4 Te at 2.55 to 2.68 Å. At a charge of 0, with one unpaired electron and 55% of the atoms' spin on one Te, it has 4 Te at 2.76 to 2.81 Å, where Al had 4 Te at 2.55 to 2.68 Å.", "At a charge of 0 a carrier has a wide orbital, which in so small a cell gains up to 0.08 eV too much by exchange with itself, so it may be bound that much less."], "on_the_method": {"known_error": "Only two deep acceptors' levels were checked, which were 0.06 and 0.13 eV deeper than measured."}}, "run_times": {"this_property": ["Our DFT code, r²SCAN single point, 2 runs (10 atoms): 8 s (3×3×3 k-mesh) and 29 s (5×5×5 k-mesh) on 4 vCPUs (Intel Xeon 6975P-C).", "Our DFT code, r²SCAN single point with band energies, 2 runs (10 atoms, 3×3×3 k-mesh): 10 s (bands at 26 k-points) and 93 s (bands at 79 k-points) on 4 vCPUs (AMD EPYC).", "Our DFT code, r²SCAN single point with band energies (10 atoms, 3×3×3 k-mesh, bands at 17 k-points): 6 s on 16 vCPUs (Intel Xeon).", "Our DFT code, HSE06 single point with band energies (10 atoms, 45 k-points, bands at 4 k-points): 2.6 min on 16 vCPUs (AMD EPYC).", "Our DFT code, r²SCAN single point with band energies (10 atoms, 4×4×4 k-mesh, bands at 4 k-points): 19 s on 4 vCPUs (AMD EPYC).", "Our DFT code, r²SCAN DFPT Γ-point phonons, permittivity and Born charges with their ground state (10 atoms, 45 k-points, 5×5×5 k-mesh for the density and further k-points of its own for the field's response): 2.6 min on 16 vCPUs (AMD EPYC).", "pydefect, finite-size charge corrections, 8 runs: 2 to 3 s each on 4 vCPUs (AMD EPYC), summing to 23 s.", "Its runs, timed or not, include those on the perfect crystal, and the semilocal search for the defect's structures."]}}